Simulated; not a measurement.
{"formula": "Ti3Pd2Cu2As4", "space_group": "Pm", "property": "band gap", "method": {"name": "HSE06, without phonons or spin–orbit coupling", "program": "dft", "known_error": "In our tests HSE06 closed several narrow gaps, of up to 0.3 eV, and an optical one of 0.75 eV. A zero can also be false where the real crystal has a lower symmetry."}, "notes": ["The run keeps the crystal's symmetry, so it could miss a gap that needs orbitals or charges to order."], "caution": "Some of these results are doubtful; see the notes after them.", "values": {"band_gap_eV": 0.0, "sizes_of_the_largest_moments_within_atomic_spheres_μB": {"Ti": 0.68}}, "structure": {"cell": {"a": 6.335, "b": 3.766, "c": 7.453, "beta": 91.6}, "sites": [["Ti", "1a", 0, 0, 0], ["Ti", "1a", 0.4965, 0, 0.8608], ["Ti", "1b", 0.0834, 0.5, 0.3474], ["Pd", "1a", 0.3964, 0, 0.247], ["Pd", "1b", 0.6925, 0.5, 0.1118], ["Cu", "1a", 0.908, 0, 0.6168], ["Cu", "1b", 0.1557, 0.5, 0.7244], ["As", "1a", 0.2997, 0, 0.5618], ["As", "1a", 0.801, 0, 0.3114], ["As", "1b", 0.2848, 0.5, 0.0337], ["As", "1b", 0.774, 0.5, 0.7862]], "relaxed_in": "r²SCAN", "starting_structure": "a calculated one from the Open Quantum Materials Database"}, "ground_state": {"method": "r²SCAN", "program": "dft", "energy_above_hull_meV_per_atom": 63, "band_gap_eV": 0.0, "magnetic_order": "antiferromagnetic", "kind_of_order_is_decided_in_this_method": false}, "notes_on_the_results": {"notes": ["HSE06's result is from a start with a U on the d or f orbitals (but none in the result), which ends 2 meV per atom below the usual start, with no atom moved.", "HSE06's run for the gap ends with other moments than the ground state's: the net moment per formula unit goes from 0.00 to 0.93 μB and the moment on one Ti goes from 0.00 to 0.68 μB.", "The remaining notes are on the crystal's structure and ground state.", "The magnetic order is undecided, since the lowest states are too close to rank with confidence. DFT often gives a metal weak moments that the real one lacks, so this one's may not be real."]}, "run_times": {"this_property": ["HSE06 single point with band energies, 2 runs (22 atoms, 54 k-points, bands at 14 k-points, spin-polarised): 5.3 to 12 min each on 32 vCPUs (Intel Xeon).", "HSE06 single point (22 atoms, 54 k-points, spin-polarised): 4.8 min on 32 vCPUs (Intel Xeon).", "Together these used 12 vCPU-hours."]}}